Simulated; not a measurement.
{"formula": "Ag3NbO4", "space_group": "Pmn2_1", "property": "orbital make-up of the electronic states", "method": {"name": "r²SCAN, with Löwdin's projections of the states", "program": "our DFT code", "known_error": "In our tests on 61 crystals, our DFT code and VASP agreed within 0.05 eV on a centre and 1 point on a share nine times in ten, but another choice of orbitals often changes a share by 10 to 60% of itself, and typically moves a centre by 0.1 eV, or by 0.3 for an early metal's d and 0.7 for a metal's p."}, "notes": ["Our DFT code projects the states on free atoms' orbitals, made orthogonal by Löwdin's method, and our own script averages over energy, so counts and shares are approximate.", "A shell's centre is the mean energy of the middle 80% of its filled states, over all its element's atoms, and its marks are the means around their 10% and 90% points. Its count includes its share of the bonds, so a formally empty shell has one too.", "What a shell has below the lowest energy that is counted, as in the 2s bands of N, O and F, is left out, so its count can be short.", "Energies are from the valence-band top, and states are counted down to −12 eV. A shell may have gaps between its marks, so its centre is a mean and needn't be a level. Weight in a distant band can pull a mark far out, and the centre too.", "The shares of the highest filled and the lowest empty state are means over any states that are degenerate with them. Those within 0.3 eV can differ, since a flatter band nearby can outweigh that state.", "The remaining notes are on the crystal's structure and ground state.", "r²SCAN puts Cu's and Ag's filled d levels too high, so such a compound's gap is typically 0.8 to 1.5 eV too narrow, and can close."], "caution": "Some of these results are doubtful; see the notes after them.", "structure": {"cell": {"a": 7.294, "b": 6.641, "c": 5.384}, "sites": [["Ag", "2a", 0, 0.1925, 0], ["Ag", "4b", 0.1957, 0.1795, 0.4944], ["Nb", "2a", 0, 0.7019, 0.4383], ["O", "2a", 0, 0.4389, 0.5427], ["O", "2a", 0, 0.7101, 0.1], ["O", "4b", 0.2131, 0.8355, 0.5501]], "relaxed_in": "r²SCAN", "starting_structure": "a calculated one from the Alexandria database"}, "values": {"filled_shells": {"Ag 4d": {"electrons_per_atom": 9.8, "centre_eV": -2.41, "lower_mark_eV": -4.3, "upper_mark_eV": -0.9}, "Nb 4d": {"electrons_per_atom": 2.7, "centre_eV": -4.19, "lower_mark_eV": -5.5, "upper_mark_eV": -1.5}, "O 2p": {"electrons_per_atom": 4.9, "centre_eV": -3.36, "lower_mark_eV": -5.3, "upper_mark_eV": -0.9}}, "shares_within_0.3_eV_of_the_valence_band_top_percent": {"Ag 4d": 54, "O 2p": 42, "Nb 4d": 2, "the rest": 2}, "shares_within_0.3_eV_of_the_conduction_band_bottom_percent": {"Ag 4d": 15, "O 2p": 14, "Nb 4d": 4, "the rest": 68}, "shares_of_the_highest_filled_state_percent": {"Ag 4d": 52, "O 2p": 46, "Nb 4d": 1, "the rest": 2}, "shares_of_the_lowest_empty_state_percent": {"Ag 4d": 18, "O 2p": 16, "Nb 4d": 1, "the rest": 65}}, "ground_state": {"method": "r²SCAN", "program": "our DFT code", "energy_above_hull_meV_per_atom": 90, "magnetic_order": "none"}, "notes_on_the_results": {"notes": ["The rest of the states lies in shells that aren't named, such as most elements' outer s, or in no orbital, as between the atoms. At the conduction-band bottom it is so large that the named shells are a poor description. Most metals' empty p shells aren't projected on, so their neighbours' counts and shares take in part of that weight.", "The remaining notes are on the crystal's structure and ground state.", "Another structure of this formula, one built by analogy with a form of Ag₃VO₄, in space group C2/c, lies 35 meV per atom below the crystal."]}, "run_times": {"this_property": ["Our DFT code, r²SCAN single point with density of states (16 atoms, 80 k-points, 792-point k-mesh for the density of states): 42 s on 16 vCPUs (AMD EPYC)."]}}